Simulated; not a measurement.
{"formula": "CaSn2", "space_group": "R-3m", "property": "relaxed structure and formation energy", "method": {"name": "r²SCAN", "program": "dft", "known_error": "On alloys and other crystals with few anions or none in our tests, it missed measured formation enthalpies by 0.05 eV per atom and volumes by 1.5% on average. Its competing phases and elements may have used any of our builds. Put on one zero, their energies agreed within 0.13 meV per atom in nine of ten, but about one magnetic run in fifty ended in another state."}, "notes": ["A learned potential took the relaxation's first steps, and DFT finished it. No distortion of lower symmetry was looked for, except any that an order of spins or orbitals brings, so the crystal may be unstable against one.", "The values with spin–orbit coupling rest on a further run, with no atom moved. All the others leave it out.", "The hull is built from a list of measured and predicted phases of these elements, in the same method. Most of those were relaxed by a learned potential and then loosely by DFT, which in a few left the potential's cell as it was.", "The states at the Fermi level are averaged over about 0.1 eV.", "The formation energy is relative to fcc Ca and grey Sn.", "r²SCAN puts grey tin, the reference for Sn, about 0.1 eV per atom too far below white tin, the metal (against the real difference in Mehl et al., arXiv:2010.07168). So a metal's formation energy can be about 0.1 eV too high for each Sn atom, as our fit to measured intermetallics also finds, with a wide scatter. That changes its energy above the hull only where elemental Sn is a competing phase."], "structure": {"cell": {"a": 4.462, "c": 16.439}, "sites": [["Ca", "3a", 0, 0, 0], ["Sn", "6c", 0, 0, 0.2076]], "relaxed_in": "r²SCAN", "before_relaxation": {"source": "a calculated one from the Alexandria database", "space_group": "R-3m", "cell": {"a": 4.489, "c": 16.423}, "sites": [["Ca", "3a", 0, 0, 0], ["Sn", "6c", 0, 0, 0.2086]]}}, "values": {"formation_energy_eV_per_atom": -0.548, "energy_above_hull_meV_per_atom": 0, "cohesive_energy_eV_per_atom": 3.42, "band_gap_eV": 0.0, "states_at_fermi_level_per_eV_per_atom": 0.17, "unenhanced_sommerfeld_coefficient_mJ_per_K2_per_mol_of_atoms": 0.4, "density_g_per_cm3": 4.88, "volume_Å3_per_atom": 31.5, "magnetic_order": "none", "formation_energy_with_spin_orbit_eV_per_atom": -0.549, "band_gap_with_spin_orbit_eV": 0.0, "states_at_fermi_level_with_spin_orbit_per_eV_per_atom": 0.17, "dimensions_of_bonding": 3, "is_polar": false, "nearest_neighbours_Å": {"Sn–Sn": 2.91, "Ca–Sn": 3.3}, "neighbours": {"Ca": "8 Sn (6 at 3.30 and 2 at 3.41 Å)", "Sn": "3 Sn at 2.91 Å and 4 Ca (3 at 3.30 and 1 at 3.41 Å)"}, "lowest_mixture_of_other_formulas": [{"formula": "CaSn", "space_group": "Cmcm", "share_of_atoms": 0.667, "formation_energy_eV_per_atom": -0.75, "structure_is_from": "the Materials Project"}, {"formula": "Sn", "share_of_atoms": 0.333}], "energy_above_that_mixture_meV_per_atom": -48}, "notes_on_the_results": {"notes": ["Another structure of this formula, one built by analogy with a form of CaGe₂, in space group P6_3mc, lies 21 meV per atom above the crystal.", "The relaxed crystal is itself among the listed phases, one built by analogy with a form of CaGe₂.", "No moments survive from a start with parallel spins.", "Its electrons could fill whole bands, but these overlap the next by at least 0.77 eV."]}, "run_times": {"relaxation_and_ground_state": ["The learned potential PET-MAD, first guess at the structure, which DFT may not use (3 atoms): 8 s on 4 vCPUs (Intel Xeon).", "r²SCAN single point, 3 runs (3 atoms): from 5 s (320 k-points, light settings) to 6 s (320 k-points, spin-polarised, light settings) on 4 vCPUs (AMD EPYC), summing to 17 s.", "r²SCAN relaxation, 2 runs (3 atoms): 8 s (196 k-points, 6 steps) and 8 s (500 k-points, 3 steps) on 4 vCPUs (AMD EPYC).", "r²SCAN relaxation (3 atoms, 2,560 k-points, 5 steps): 13 s on 16 vCPUs (AMD EPYC).", "r²SCAN single point with band energies, 3 runs (3 atoms, 675 k-points): from 7 s (bands at 30 k-points) to 16 s (bands at 264 k-points) on 4 vCPUs (AMD EPYC), summing to 31 s.", "r²SCAN single point with band energies (3 atoms, 675 k-points, bands at 831 k-points): 7 s on 16 vCPUs (AMD EPYC).", "r²SCAN single point with density of states (3 atoms, 1,568 k-points): 14 s on 4 vCPUs (AMD EPYC).", "r²SCAN+SOC single point with density of states (3 atoms, 1,568 k-points): 11 s on 16 vCPUs (AMD EPYC).", "Together these used 14 vCPU-minutes."]}}